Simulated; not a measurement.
{"formula": "Ta3Mo7", "space_group": "C2/m", "property": "electric field gradients and quadrupole couplings", "method": {"name": "r²SCAN", "program": "dft", "known_error": "In our tests on 74 crystals, 83 quadrupole couplings of various elements lay typically 10% from the measured ones, and within 25% four times in five, though small ones can be far off."}, "notes": ["The gradients are for atoms at rest. Vzz is the tensor's principal value of largest size. A coupling is the size of eQVzz/h, for the isotope's tabulated quadrupole moment Q (Stone, IAEA, INDC(NDS)-0833, 2021). A site's number counts its element's sites in the structure's order.", "Spin–orbit coupling is left out, which can move the gradients at and beside Ta. In our tests it moved some heavy elements' by next to nothing, and Bi's in Bi₂Se₃ by over half."], "caution": "Some of these results are doubtful; see the notes after them.", "values": {"sites": {"Ta1": {"Vzz_1e21_V_per_m2": -5.03, "asymmetry": 0.04, "isotope": "181Ta", "quadrupole_coupling_size_MHz": 385, "highest_NQR_line_MHz": 82.6}, "Ta2": {"Vzz_1e21_V_per_m2": -0.56, "asymmetry": 0.99, "isotope": "181Ta", "quadrupole_coupling_size_MHz": 42.7, "highest_NQR_line_MHz": 8.18}, "Mo1": {"Vzz_1e21_V_per_m2": 0.41, "asymmetry": 0.86, "Vzz_axis": "at 35° to its shortest bond (to Ta)", "isotope": "95Mo", "quadrupole_coupling_size_MHz": 0.216, "highest_NQR_line_MHz": 0.059}, "Mo2": {"Vzz_1e21_V_per_m2": 0.21, "asymmetry": 0.22, "Vzz_axis": "at 61° to its shortest bond (to Mo)", "isotope": "95Mo", "quadrupole_coupling_size_MHz": 0.114, "highest_NQR_line_MHz": 0.034}, "Mo3": {"Vzz_1e21_V_per_m2": 1.27, "asymmetry": 0.06, "Vzz_axis": "at 56° to its shortest bond (to Mo)", "isotope": "95Mo", "quadrupole_coupling_size_MHz": 0.674, "highest_NQR_line_MHz": 0.202}, "Mo4": {"Vzz_1e21_V_per_m2": 0.43, "asymmetry": 0.44, "Vzz_axis": "along b", "isotope": "95Mo", "quadrupole_coupling_size_MHz": 0.231, "highest_NQR_line_MHz": 0.067}}}, "structure": {"cell": {"a": 13.54, "b": 4.513, "c": 5.523, "beta": 105.79}, "sites": [["Ta", "2a", 0, 0, 0], ["Ta", "4i", 0.1993, 0, 0.8023], ["Mo", "2c", 0, 0, 0.5], ["Mo", "4i", 0.1998, 0, 0.3035], ["Mo", "4i", 0.3994, 0, 0.6006], ["Mo", "4i", 0.4014, 0, 0.1027]], "relaxed_in": "r²SCAN", "starting_structure": "a calculated one from the Alexandria database"}, "ground_state": {"method": "r²SCAN", "program": "dft", "energy_above_hull_meV_per_atom": 21, "magnetic_order": "none"}, "notes_on_the_results": {"notes": ["At Mo1, a coarser mesh of k-points changes the gradient by 15%.", "At Mo2, a coarser mesh of k-points changes the gradient by 17%.", "At Mo4, a coarser mesh of k-points changes the gradient by 8%.", "By Löwdin's projections, Mo1's d orbitals hold 5.31 electrons, and dxy + dx²−y² − (dxz + dyz)/2 − dz² is −0.11, with z along the axis of Vzz; Mo3's d orbitals hold 5.20 electrons, and dxy + dx²−y² − (dxz + dyz)/2 − dz² is 0.00, with z along the axis of Vzz; Mo4's d orbitals hold 5.34 electrons, and dxy + dx²−y² − (dxz + dyz)/2 − dz² is −0.09, with z along the axis of Vzz. These counts move charge from anions to cations, so they compare only between sites with like neighbours, and to about 0.03 electron. A positive imbalance makes Vzz more positive, but uneven p orbitals, which aren't counted, often outweigh it.", "At Ta1 and Ta2, a coarser mesh of k-points may change the gradient by up to a quarter, or by 0.04 × 10²¹ V/m² where it is small.", "Where the asymmetry is near 1, Vzz's sign and axis say little.", "The remaining notes are on the crystal's structure and ground state.", "Another structure of this formula, one from our own calculations in space group Amm2, lies 19 meV per atom below the crystal."]}, "run_times": {"this_property": ["r²SCAN single point with electric field gradients, 2 runs (10 atoms): 23 s (1,296 k-points) and 33 s (2,700 k-points) on 16 vCPUs (AMD EPYC).", "r²SCAN single point (10 atoms, 588 k-points): 16 s on 16 vCPUs (AMD EPYC).", "Together these used 19 vCPU-minutes."]}}